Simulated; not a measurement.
{"formula": "Pd4AgZn5", "space_group": "P4/mmm", "property": "optical response and colour of a metal", "method": {"name": "r²SCAN", "program": "dft", "known_error": "In our tests on 21 metals, its reflectance near 633 nm missed the measured one by 4 percentage points in the median, but by 19 to 28 in copper, TiN and AuAl₂, and in an earlier test by 38 in VN."}, "notes": ["The spectrum is that of independent particles, without local fields or spin–orbit coupling. The free electrons' damping isn't calculated, but taken as 0.1 eV. The transitions between bands are smeared by 0.1 eV, and their lifetimes, which would smooth peaks and dips, are left out.", "A reflectance is a flat surface's at normal incidence, and the colour is that of its mirror reflection in daylight. They and ε are means over polarisations. The film is free-standing and has that mean ε, and the sunlight is AM1.5G. The sphere is far smaller than the wavelength, and a value for a range is a mean over photon energy.", "The lowest plasmon is taken as the first energy at which ε₁ rises through zero with an ε₂ under 2, or under 5 if that zero is sharp."], "structure": {"cell": {"a": 2.896, "c": 17.02}, "sites": [["Pd", "2g", 0, 0, 0.2072], ["Pd", "2g", 0, 0, 0.4024], ["Ag", "1a", 0, 0, 0], ["Zn", "1d", 0.5, 0.5, 0.5], ["Zn", "2h", 0.5, 0.5, 0.1104], ["Zn", "2h", 0.5, 0.5, 0.3049]], "relaxed_in": "r²SCAN", "starting_structure": "a calculated one from the Alexandria database"}, "values": {"unscreened_plasma_energy_of_free_electrons_eV": 7.2, "least_unscreened_plasma_energy_over_polarisations_eV": 6.49, "polarisation_of_plasmon_and_onset": "along c", "lowest_plasmon_eV": null, "interband_onset_eV": null, "reflectance_percent": {"450 nm": 46, "550 nm": 60, "633 nm": 71, "650 nm": 73}, "permittivity_at_633_nm": {"ε1": -9.9, "ε2": 7.5}, "interband_ε2": {"0.5 eV": 51, "0.75 eV": 24, "1 eV": 17, "1.25 eV": 11, "1.5 eV": 8.3, "2 eV": 6.8, "3 eV": 7.6, "5 eV": 6.2}, "plasmonic_quality_−ε1/ε2_at_633_nm": 1.3, "colour_CIELAB": {"L*": 82, "a*": 3, "b*": 14, "C*": 14}, "sunlight_absorbed_by_an_opaque_piece_percent": 27, "daylight_through_a_10_nm_film_percent": 45, "width_of_hyperbolic_range_eV": 0.0, "absorption_of_a_small_sphere_in_water_um2_per_um3": {"400 to 700 nm": 29, "700 to 1350 nm": 3.3}, "mean_interband_ε2_from_800_to_2500_nm": 19}, "ground_state": {"method": "r²SCAN", "program": "dft", "energy_above_hull_meV_per_atom": 15, "magnetic_order": "none"}, "notes_on_the_results": {"notes": ["The free electrons' plasma energy is 7.20 eV (6.5 across c and 8.4 along c). The plasmon is given for light polarised along c, where the crystal conducts best. That polarisation's ε₁ first rises through zero at 7.23 eV, but with an ε₂ of 3.2 that is too damped to count as a plasmon. With such a loss a zero counts only if its width is under a fifth of its energy, and this one's width is 4.73 eV. That polarisation has no plasmon up to 24 eV.", "For light polarised along c, the ε₂ of the transitions between bands is already over 1 at 0.3 eV, the lowest energy that is looked at, so no onset is given.", "At 633 nm, by axis, ε is −7.9 + 9.3i across c and −14 + 4.0i along c. Depending on the polarisation, it reflects 64% across c and 87% along c, a contrast of 24 points by the unrounded values.", "The absorption of a small sphere of it in water has no strong, clear peak between 0.5 and 5 eV, but rises to 73 μm² per μm³ by 5 eV. The sphere's plasmon needs ε₁ near −3.5 and a small ε₂.", "From 3.89 eV to 4.95 eV, ε₁ is negative for one polarisation and positive for another. But to count as hyperbolic it has to be larger in size than ε₂ in both, and no such range is 0.05 eV wide. Within that stretch it comes nearest at 4.28 eV, where ε is 0.97 + 6.6i across c and −2.6 + 6.7i along c."]}, "run_times": {"this_property": ["r²SCAN single point with independent-particle optics (10 atoms, 484 k-points, 242-point k-mesh for the optics, 143 bands, k·p interpolation between the k-points): 94 s on 4 vCPUs (AMD EPYC)."]}}